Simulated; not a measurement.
{"formula": "NbVO5", "space_group": "Pnma", "property": "band gap", "method": {"name": "HSE06, without phonons or spin–orbit coupling, but for the values that name the coupling", "program": "dft", "known_error": "In our tests on 25 oxides of early transition metals to which it gave 2 to 4 eV, HSE06 missed the measured gap, mostly an edge of absorption, by 0.4 eV on average, and was usually too wide."}, "notes": ["Coordinates of k are in the reciprocal axes of the conventional cell."], "structure": {"cell": {"a": 11.902, "b": 5.557, "c": 6.981}, "sites": [["Nb", "4c", 0.0588, 0.25, 0.1564], ["V", "4c", 0.346, 0.25, 0.9706], ["O", "4a", 0, 0, 0], ["O", "4c", 0.2045, 0.25, 0.0285], ["O", "4c", 0.4233, 0.25, 0.1776], ["O", "8d", 0.1237, 0.5011, 0.3426]], "relaxed_in": "r²SCAN", "starting_structure": "a calculated one from the Materials Cloud three-dimensional crystals database, as copied in the data set Massive Atomic Diversity"}, "values": {"band_gap_eV": 3.27, "gap_type": "indirect", "valence_top_at": "zone-boundary point k = (0.5, 0, 0.5)", "conduction_bottom_at": "Γ", "least_direct_gap_eV": 3.32, "least_direct_gap_at": "Γ", "band_gap_with_spin_orbit_eV": 3.26}, "ground_state": {"method": "r²SCAN", "program": "dft", "energy_above_hull_meV_per_atom": 0, "band_gap_eV": 2.34, "magnetic_order": "none"}, "notes_on_the_results": {"notes": ["The gap with spin–orbit coupling is HSE06's, less the 0.01 eV that the coupling takes from the gap in r²SCAN on this structure."]}, "run_times": {"this_property": ["HSE06 single point with band energies (28 atoms, 24 k-points, bands at 1 k-point): 2.1 min on 16 vCPUs (AMD EPYC).", "r²SCAN+SOC single point with band energies (28 atoms, 24 k-points, with a search for the band edges): 14 min on 16 vCPUs (AMD EPYC).", "Together these used 4.4 vCPU-hours.", "Of these, the runs added for a study of the band edges with spin–orbit coupling used 3.8 vCPU-hours."]}}